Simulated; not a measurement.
{"material": "amorphous SiO₂/largely crystalline HfO₂ with an oxide layer of Mg, at 10.9×10¹⁴ cations/cm²", "family": "thinner and thicker dipole layers between amorphous silica and largely crystalline hafnia", "design": {"dopant": "Mg", "codopant": null, "share": 50, "cations": 12}, "added_cations_1e14_per_cm2": {"Mg": 10.88}, "method": "Learned potentials made this structure. NEP89 quenched the two films, and PET-MAD relaxed them, and then, with every mass set to 25 u, melted the middle of the stack at 5000 K, held it at 3200 K for 4.5 ps, cooled it to 1400 K in 9 ps and then to 100 K, and relaxed it. r²SCAN at 500 eV (PAW, Γ point, dipole correction) then relaxed it for up to 12 steps, towards 0.12 eV/Å. Atoms tagged 0 stayed where the potentials put them, and those tagged 2 moved as one body. The undoped stacks' and crystalline oxides' values were calculated beforehand in the DFT code, with the same PAW files. A threshold shift is the vacuum step of a blank, which is the same stack with a layer of HfO₂, less this stack's. The blank's layer has as many cations as this one. What HSE06 adds to the blank is taken from a blank with eight. No cell was tested for whether bonds still join the silica to the hafnia.", "check_against_measurements": "At this dose the method failed its check. With La, Al and Y, mean shifts from the blank were 0.37 V off, where predicting no shift gives 0.29, though the three came out in the measured order. From the stack with no layer, which wasn't the check's zero, they were 0.20 V off. The measured values were interpolated or scaled from other doses, and the other elements and quantities are unchecked at this one. Measured with Mg alone, in other stacks: −0.2 V (Ritzenthaler et al., ICICDT 2015) and −0.5 V (Sato et al., VLSI Symposium 2008), both at unknown doses.", "limits": "There is no silicon channel, gate metal or fixed charge, and the layer was put at the interface by hand. The potentials have no explicit long-range electrostatics. PET-MAD's energies favour large dipoles more than r²SCAN's do, so it probably exaggerates differences between layers. The slab's free faces can set its gap. The melt's height is fixed by an assumed volume for each oxide, which the added thickness mostly repeats.", "note": "This is one small glass. Its step scatters from glass to glass by 0.6 to 1.2 V, depending on the layer, so only the mean of many is a prediction. A state's shares are as the DFT code divides it among the atoms, and another division would give other shares.", "zero_of_the_shifts": "The blank only adds HfO₂ to HfO₂, which should shift nothing, yet its vacuum step lies 0.41 ± 0.05 V from that of the stack with no layer, for an unknown cause. So the zero of these shifts is unsure by about that much, and those from the blank were mostly more negative than the measured ones.", "threshold_shift_of_all_cells_V": {"mean": -0.498, "standard_error": 0.091, "cells": 128, "mean_from_the_stack_with_no_layer": -0.088}, "r2SCAN": {"vacuum_step_hafnia_less_silica_eV": -2.367, "slab_gap_eV": 3.119, "highest_filled_state_shares": {"O": 0.94, "Si": 0.03, "Hf": 0.0, "Mg": 0.03}, "lowest_empty_state_shares": {"O": 0.39, "Si": 0.0, "Hf": 0.6, "Mg": 0.0}, "threshold_shift_V": 1.337, "largest_force_left_eV_per_angstrom": 0.117, "dopants": {"Mg": {"effective_coordination_number": 4.22, "oxygen_bond_angstrom": 1.997, "share_of_its_oxygens_on_Si": 0.58, "share_of_its_oxygens_on_Hf": 0.58}}, "Si_O_Si_bridges": 36, "oxygens_on_one_Si": 24, "O_O_bonds": 0}, "structure_from_the_learned_potentials": {"cell_angstrom": [10.5, 10.5, 29.0], "elements": "O Si O Si O O Si Si O Si O Si O O O O Si O O O O Si Si O O O Si O O O O O Si O O O O Si O O O O Si O O Si Si Si O O O Si O O Si O O O O O O Si Si O O O O O Si Si Si Si O Hf O O Hf O O O Hf Hf O O O Hf O Hf O Hf O O Hf O O O O Hf O O O O O Hf Hf O O Hf Hf O O Hf Hf O Hf O O Hf O O O O O O O O Hf O Hf O Hf O O O O O O Hf O O O Hf Hf Hf Mg O O Mg Mg Mg Mg O O O Mg O O O Mg O Mg Mg O Mg O Mg O Mg", "tags": "001110000111110001010111100110010101011101101011111100110110000000000011112222222112121111212222121111112121222222222121111222211122121211112111111111111111111111111111", "positions_angstrom": [[10.264, 2.8, 5.586], [2.263, 7.018, 7.13], [2.545, 6.281, 15.46], [6.728, 10.109, 12.585], [3.97, 9.05, 10.001], [3.798, 2.827, 8.375], [10.419, 5.594, 7.625], [8.931, 3.667, 6.094], [3.517, 6.931, 6.127], [3.015, 5.737, 16.872], [2.082, 2.446, 10.427], [3.568, 2.639, 9.948], [7.955, 4.777, 11.948], [6.096, 9.879, 11.122], [2.628, 7.058, 8.71], [5.298, 7.05, 7.951], [6.586, 6.3, 8.543], [0.665, 1.874, 13.491], [7.691, 7.498, 8.608], [9.214, 6.667, 10.796], [1.378, 5.684, 6.947], [7.264, 2.745, 14.83], [7.131, 7.999, 14.844], [9.25, 2.791, 10.198], [0.539, 0.121, 11.344], [4.754, 1.205, 6.434], [3.985, 2.627, 6.77], [6.353, 3.09, 10.923], [9.896, 9.891, 14.595], [5.816, 10.239, 8.404], [1.142, 0.468, 6.216], [7.171, 8.721, 13.352], [9.658, 3.0, 8.656], [4.368, 1.189, 10.283], [2.437, 2.69, 6.222], [5.4, 5.276, 12.309], [10.167, 6.987, 8.402], [6.496, 4.634, 11.253], [3.967, 4.115, 10.549], [5.597, 0.236, 13.658], [7.506, 3.908, 5.308], [1.514, 8.355, 10.641], [5.062, 10.259, 9.923], [3.308, 9.922, 7.526], [0.776, 7.762, 13.745], [5.055, 7.336, 6.364], [0.537, 9.564, 10.126], [9.083, 7.562, 9.477], [6.398, 5.692, 9.999], [8.0, 0.557, 12.384], [9.493, 9.071, 9.894], [3.895, 5.228, 11.707], [1.452, 8.335, 6.622], [1.031, 9.946, 8.622], [2.942, 7.806, 10.108], [2.844, 4.899, 12.881], [5.306, 8.948, 6.14], [3.472, 6.7, 11.149], [4.231, 4.692, 16.685], [5.923, 6.235, 5.498], [10.247, 4.506, 8.808], [1.723, 9.815, 7.201], [6.281, 4.722, 6.069], [6.855, 5.044, 7.559], [4.933, 3.802, 6.141], [8.547, 2.899, 7.477], [9.44, 5.187, 6.404], [0.447, 2.175, 8.071], [0.943, 2.064, 6.501], [4.836, 10.209, 7.098], [4.722, 1.555, 14.14], [0.669, 8.919, 14.885], [0.619, 7.382, 19.307], [9.701, 6.468, 16.238], [0.592, 6.143, 23.628], [0.586, 8.584, 23.69], [9.341, 2.197, 23.267], [2.337, 6.192, 21.67], [4.087, 6.142, 23.627], [2.338, 0.944, 21.686], [2.337, 7.438, 23.259], [1.834, 1.405, 15.099], [0.508, 4.942, 20.068], [9.338, 8.917, 21.877], [6.162, 2.607, 18.377], [5.84, 2.196, 23.268], [4.108, 10.122, 20.071], [5.586, 1.028, 19.492], [0.515, 10.192, 20.058], [2.146, 6.037, 19.553], [5.835, 6.196, 21.669], [2.309, 9.898, 18.07], [0.59, 4.779, 22.152], [2.338, 3.662, 21.87], [7.589, 8.585, 23.692], [0.589, 3.341, 23.686], [5.782, 10.306, 17.932], [9.338, 7.44, 23.26], [3.824, 1.964, 19.012], [1.841, 4.949, 17.778], [7.728, 7.544, 19.934], [5.853, 7.126, 15.109], [2.239, 2.647, 16.605], [9.364, 6.317, 19.526], [4.088, 10.031, 22.168], [0.846, 2.046, 19.042], [9.341, 6.192, 21.673], [0.478, 3.283, 17.498], [7.59, 10.032, 22.17], [5.84, 3.667, 21.873], [7.59, 0.899, 23.645], [2.339, 2.194, 23.268], [0.588, 10.031, 22.169], [9.342, 3.662, 21.868], [7.592, 4.779, 22.149], [0.592, 0.897, 23.644], [4.087, 8.583, 23.688], [9.491, 0.931, 19.506], [4.09, 0.897, 23.643], [10.436, 1.995, 16.005], [4.108, 5.346, 19.999], [3.258, 1.678, 13.476], [9.036, 2.509, 18.348], [5.84, 8.921, 21.88], [7.592, 3.342, 23.683], [5.839, 0.948, 21.686], [5.838, 7.439, 23.259], [3.201, 6.986, 17.956], [7.438, 8.899, 18.384], [9.308, 10.153, 17.936], [4.088, 4.778, 22.151], [2.338, 8.917, 21.877], [7.673, 4.879, 19.941], [9.339, 0.943, 21.687], [0.216, 4.935, 15.317], [7.587, 6.144, 23.623], [4.387, 1.279, 15.726], [2.343, 0.721, 19.513], [9.516, 4.997, 17.739], [5.63, 7.97, 18.672], [4.088, 3.34, 23.684], [7.582, 3.89, 18.006], [1.457, 5.876, 13.831], [5.948, 6.261, 19.557], [10.132, 3.483, 14.032], [0.412, 8.089, 16.301], [6.516, 5.579, 17.783], [9.855, 0.374, 12.886], [8.829, 6.361, 12.705], [5.843, 5.434, 15.917], [9.706, 4.709, 10.873], [7.309, 4.011, 15.887], [1.917, 9.927, 15.096], [8.829, 7.44, 17.769], [6.009, 0.12, 16.036], [7.33, 9.095, 16.071], [8.466, 6.952, 14.709], [10.45, 5.038, 12.739], [4.121, 2.786, 17.23], [7.575, 10.48, 19.901], [9.089, 0.457, 16.074], [7.945, 2.434, 11.684], [7.422, 1.398, 15.714], [1.845, 1.484, 11.962], [8.392, 2.824, 13.709], [0.553, 8.98, 18.165], [5.763, 2.807, 14.123], [3.986, 8.899, 18.281]]}, "structure_after_r2SCAN": {"cell_angstrom": [10.5, 10.5, 29.0], "elements": "O Si O Si O O Si Si O Si O Si O O O O Si O O O O Si Si O O O Si O O O O O Si O O O O Si O O O O Si O O Si Si Si O O O Si O O Si O O O O O O Si Si O O O O O Si Si Si Si O Hf O O Hf O O O Hf Hf O O O Hf O Hf O Hf O O Hf O O O O Hf O O O O O Hf Hf O O Hf Hf O O Hf Hf O Hf O O Hf O O O O O O O O Hf O Hf O Hf O O O O O O Hf O O O Hf Hf Hf Mg O O Mg Mg Mg Mg O O O Mg O O O Mg O Mg Mg O Mg O Mg O Mg", "tags": "001110000111110001010111100110010101011101101011111100110110000000000011112222222112121111212222121111112121222222222121111222211122121211112111111111111111111111111111", "positions_angstrom": [[10.264, 2.8, 5.586], [2.263, 7.018, 7.13], [2.558, 6.192, 15.273], [6.747, 9.844, 12.498], [3.912, 9.007, 10.016], [3.798, 2.827, 8.375], [10.419, 5.594, 7.625], [8.931, 3.667, 6.094], [3.517, 6.931, 6.127], [3.01, 5.493, 16.62], [2.122, 2.38, 10.423], [3.599, 2.598, 9.937], [7.965, 4.859, 12.037], [6.068, 9.692, 11.056], [2.628, 7.058, 8.71], [5.298, 7.05, 7.951], [6.586, 6.3, 8.543], [0.755, 1.797, 13.486], [7.691, 7.498, 8.608], [9.197, 6.687, 10.747], [1.378, 5.684, 6.947], [7.372, 2.466, 14.578], [7.149, 7.737, 14.717], [9.227, 2.765, 10.181], [0.499, 0.118, 11.323], [4.754, 1.205, 6.434], [3.985, 2.627, 6.77], [6.392, 3.141, 10.899], [9.857, 9.725, 14.441], [5.816, 10.239, 8.404], [1.142, 0.468, 6.216], [7.229, 8.436, 13.208], [9.658, 3.0, 8.656], [4.422, 1.147, 10.286], [2.437, 2.69, 6.222], [5.388, 5.275, 12.294], [10.167, 6.987, 8.402], [6.547, 4.67, 11.286], [3.993, 4.096, 10.481], [5.631, -0.085, 13.623], [7.506, 3.908, 5.308], [1.452, 8.337, 10.638], [5.037, 10.187, 9.899], [3.308, 9.922, 7.526], [0.668, 7.612, 13.528], [5.055, 7.336, 6.364], [0.505, 9.563, 10.107], [9.078, 7.585, 9.443], [6.433, 5.712, 10.014], [7.97, 0.34, 12.274], [9.461, 9.1, 9.848], [3.899, 5.147, 11.675], [1.452, 8.335, 6.622], [1.031, 9.946, 8.622], [2.88, 7.766, 10.132], [2.915, 4.652, 12.848], [5.306, 8.948, 6.14], [3.317, 6.627, 11.22], [4.191, 4.418, 16.388], [5.923, 6.235, 5.498], [10.247, 4.506, 8.808], [1.723, 9.815, 7.201], [6.281, 4.722, 6.069], [6.855, 5.044, 7.559], [4.933, 3.802, 6.141], [8.547, 2.899, 7.477], [9.44, 5.187, 6.404], [0.447, 2.175, 8.071], [0.943, 2.064, 6.501], [4.836, 10.209, 7.098], [4.782, 1.298, 14.006], [0.622, 8.743, 14.694], [0.612, 6.992, 19.103], [9.776, 6.183, 16.048], [0.602, 5.694, 23.381], [0.597, 8.136, 23.443], [9.352, 1.748, 23.02], [2.348, 5.743, 21.422], [4.098, 5.693, 23.379], [2.349, 0.496, 21.438], [2.348, 6.989, 23.011], [1.893, 1.202, 15.042], [0.54, 4.491, 19.781], [9.349, 8.468, 21.629], [6.153, 2.24, 18.101], [5.851, 1.748, 23.02], [4.125, 9.722, 19.828], [5.604, 0.66, 19.273], [0.556, 9.768, 19.826], [2.152, 5.668, 19.313], [5.846, 5.747, 21.422], [2.341, 9.575, 17.814], [0.601, 4.331, 21.904], [2.349, 3.214, 21.623], [7.6, 8.136, 23.444], [0.6, 2.893, 23.439], [5.775, 9.958, 17.716], [9.349, 6.992, 23.013], [3.863, 1.641, 18.927], [1.803, 4.706, 17.486], [7.716, 7.135, 19.722], [5.861, 6.889, 14.995], [2.298, 2.305, 16.663], [9.352, 5.92, 19.286], [4.099, 9.582, 21.92], [0.832, 1.672, 18.998], [9.352, 5.744, 21.426], [0.52, 2.946, 17.485], [7.601, 9.584, 21.923], [5.851, 3.218, 21.625], [7.601, 0.451, 23.397], [2.35, 1.746, 23.021], [0.599, 9.583, 21.921], [9.353, 3.214, 21.621], [7.603, 4.33, 21.902], [0.603, 0.449, 23.397], [4.098, 8.134, 23.441], [9.514, 0.542, 19.316], [4.101, 0.448, 23.396], [10.521, 1.646, 16.026], [4.113, 4.926, 19.752], [3.321, 1.425, 13.368], [9.024, 2.158, 18.247], [5.851, 8.472, 21.633], [7.603, 2.893, 23.435], [5.85, 0.5, 21.438], [5.849, 6.99, 23.011], [3.223, 6.664, 17.788], [7.445, 8.528, 18.174], [9.323, 9.793, 17.762], [4.099, 4.33, 21.904], [2.348, 8.469, 21.63], [7.675, 4.472, 19.683], [9.35, 0.495, 21.44], [0.302, 4.778, 15.016], [7.598, 5.696, 23.375], [4.47, 1.105, 15.603], [2.374, 0.359, 19.282], [9.523, 4.641, 17.496], [5.65, 7.588, 18.423], [4.099, 2.891, 23.437], [7.599, 3.509, 17.721], [1.521, 5.775, 13.601], [5.949, 5.87, 19.302], [10.196, 3.444, 13.668], [0.39, 7.876, 16.097], [6.483, 5.169, 17.539], [9.822, 0.414, 12.874], [8.956, 6.456, 12.634], [5.849, 5.119, 15.627], [9.6, 4.718, 10.792], [7.382, 3.745, 15.61], [1.895, 9.728, 14.881], [8.843, 7.087, 17.58], [6.065, -0.119, 15.852], [7.36, 8.838, 15.922], [8.491, 6.723, 14.622], [10.552, 4.987, 12.483], [4.204, 2.544, 17.146], [7.574, 10.07, 19.697], [9.139, 0.195, 15.981], [7.877, 2.185, 11.49], [7.512, 1.156, 15.52], [1.899, 1.368, 11.923], [8.532, 2.532, 13.469], [0.586, 8.637, 17.987], [5.881, 2.495, 13.859], [4.03, 8.561, 18.011]]}, "run_times": ["melt and quench of 2 cells with the learned potential PET-MAD, 64 runs (168 atoms): 2,048 to 5,435 s each on 4 vCPUs (AMD EPYC, Intel Xeon).", "r²SCAN relaxation, 128 runs (168 atoms): 111 to 1,016 s each on 16 vCPUs (AMD EPYC, Intel Xeon).", "HSE06 single point, 4 runs (168 atoms): 385 to 671 s each on 16 vCPUs (AMD EPYC, Intel Xeon)."]}